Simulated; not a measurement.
{"molecule": "BH(NMe3)", "what": "The cross section and rate for the ionisation of hydrido(trimethylamine)boron by electrons, with its polarisability, in the gas", "formula": "C3H10BN", "ligands": {"NMe3": "trimethylamine"}, "about": "Each species is calculated as one molecule in vacuum, in its lowest form found. Molecules are chosen to fill series, and some have never been made.", "series": ["The ions of MH(NMe3), in the gas", "The ions of B(NMe3)X, in the gas", "The ions of BHL (L neutral), in the gas", "The ions of BHₙ(NMe3), in the gas"], "method": {"structure": "The lowest form found of the neutral, a singlet, from starts that the learned potential OrbMol-v2 proposed. It was relaxed in ωB97X-D3(BJ), in PySCF.", "cross_section": "The binary-encounter-Bethe (BEB) model of Kim and Rudd (Phys. Rev. A 50, 3954), a formula with no fitted constant, on the binding and kinetic energies of Hartree–Fock orbitals from PySCF 2.15.1. Those are in def2-TZVP. The level with the largest share (100%) of the orbital that ωB97X-D3(BJ)'s ion lacks is moved to ωB97M-V's vertical ionisation energy, as is any that lies above that, and the others keep Hartree–Fock's energies, which are often too deep. The rates depend strongly on those levels, so they're rougher than the peak. It's the total over all the ions that a collision gives, but leaves out excitation followed by autoionisation. Orbitals of like energies are listed together.", "on_G₀W₀'s_levels": "The same sum, on ωB97X-D3(BJ)'s orbitals in that basis, with their binding energies from PySCF's G₀W₀ (density-fitted, by analytic continuation), and with no level moved. Each estimates a band of the photoelectron spectrum, without spin–orbit coupling, though beyond about 20 eV a real band often breaks up into satellites. Levels that DFT puts deeper than 40 eV only keep DFT's energies, and are marked so. A level's make-up is Löwdin's, in the free atoms' orbitals.", "dipole_and_polarisability": "ωB97M-V without its VV10 term, in PySCF, with all electrons in x2c-TZVPPall and diffuse functions. The polarisability is the electronic part alone, from the dipole in small static fields."}, "checks_against_measurements": ["On 13 measured peak cross sections of main-group molecules (etchants, CO2 and halides of Si, Ga, Ge and Sn), BEB on Hartree–Fock's levels is off by a mean of 1.54 Å² (20.6%), and it misses the limits that were set beforehand (20% in values, 50% in their differences, and 85% of those with the right sign). Its mean signed error is -9.8%, and its largest is 3.71 Å². Its differences between related molecules are 38% off, and 10 of the 11 that are clearly not zero have the right sign. On those 13, BEB on G₀W₀'s levels is off by 22.7%, and misses the limits too. On 7 more (alcohols, oxides of nitrogen and C2H2), which are too few to judge, the two are off by 12.5% and 20.6%, or 16.1% and 19.5% with a rough value for SiMe4.", "The rates, and the cross sections away from the peak, aren't checked.", "On 240 measured photoelectron bands up to 20 eV, of 50 small closed-shell molecules with no metal (matched in order), G₀W₀ is off by a mean of 0.24 eV (1.6%) and at most 1.0 eV, which passes the limit of 3% that was set beforehand. On 58 measured first bands of closed shells, many with heavy atoms, G₀W₀ is off by a mean of 0.15 eV (1.3%) and at most 0.5 eV, which passes the limit of 3% that was set beforehand. Radicals' aren't checked.", "On 16 measured polarisabilities (of hydrides, halides, three metallocenes and OsO4), ωB97M-V is off by a mean of 0.31 Å³ (3.6%), which passes the limit of 6% that was set beforehand, as do its trends. It had no case like this one, so this counts as unchecked."], "doubts": ["Some of these results are doubtful; see the notes after them."], "vertical_ionisation_energy_eV": {"ωB97M-V": 6.17, "PBE0-D3(BJ)": 5.91, "r²SCAN-D4": 5.84, "B2GP-PLYP-D3(BJ)": 5.95, "CCSD(T)": 6.18}, "Hartree–Fock_orbitals_[binding_eV,kinetic_eV,electrons]": [[6.3, 21.6, 2, "moved to the ionisation energy"], [12.4, 32.4, 2], [14.8, 34.8, 4], [15.2, 29.8, 4], [16.2, 27.6, 4], [18.4, 31.5, 4], [20.1, 29.5, 2], [23.7, 38.0, 2], [27.1, 37.0, 4], [35.3, 46.8, 2], [206.1, 297.1, 2], [307.1, 435.9, 6], [425.8, 601.9, 2]], "BEB_cross_section_Å²": {"8 eV": 0.994, "10 eV": 1.95, "12 eV": 2.68, "15 eV": 3.67, "20 eV": 6.15, "30 eV": 10.1, "50 eV": 13.2, "70 eV": 13.7, "100 eV": 13.1, "200 eV": 10.2, "500 eV": 5.89, "1000 eV": 3.55}, "its_peak": {"eV": 68, "Å²": 13.7}, "BEB_rate_coefficient_for_Maxwellian_electrons_m³_per_s": {"kT = 2 eV": {"value": 2.2e-15, "with_the_methods'_highest_and_lowest_ionisation_energies": [2.1e-15, 2.8e-15]}, "kT = 3 eV": {"value": 8.4e-15, "with_the_methods'_highest_and_lowest_ionisation_energies": [8.4e-15, 1e-14]}, "kT = 5 eV": {"value": 3.1e-14, "with_the_methods'_highest_and_lowest_ionisation_energies": [3.1e-14, 3.5e-14]}, "kT = 10 eV": {"value": 1.2e-13, "with_the_methods'_highest_and_lowest_ionisation_energies": [1.1e-13, 1.2e-13]}}, "on_G₀W₀'s_levels": {"G₀W₀_levels_[binding_eV,kinetic_eV,electrons,make-up]": [[6.2, 22.7, 2, "57% B 2p, 32% B 2s"], [11.6, 33.0, 2, "36% H 1s, 27% N 2p"], [14.1, 34.5, 4, "53% C 2p, 32% H 1s"], [14.3, 30.3, 2, "40% H 1s, 26% C 2p"], [14.4, 32.0, 2, "55% C 2p, 37% H 1s"], [15.3, 28.3, 4, "59% C 2p, 34% H 1s"], [17.2, 32.5, 4, "47% C 2p, 23% N 2p"], [18.4, 29.8, 2, "34% C 2p, 31% N 2p"], [21.3, 38.7, 2, "33% H 1s, 25% C 2s"], [24.1, 38.1, 4, "46% C 2s, 29% H 1s"], [30.3, 47.5, 2, "45% N 2s, 22% C 2s"], [185.8, 296.5, 2, "100% B 1s", "DFT's"], [281.0, 435.5, 6, "99% C 1s", "DFT's"], [394.6, 601.4, 2, "100% N 1s", "DFT's"]], "BEB_cross_section_Å²": {"8 eV": 0.952, "10 eV": 1.88, "12 eV": 2.62, "15 eV": 3.83, "20 eV": 6.74, "30 eV": 11.1, "50 eV": 14.3, "70 eV": 14.8, "100 eV": 14.2, "200 eV": 11.0, "500 eV": 6.31, "1000 eV": 3.8}, "its_peak": {"eV": 68, "Å²": 14.8}, "BEB_rate_coefficient_for_Maxwellian_electrons_m³_per_s": {"kT = 2 eV": 2.1e-15, "kT = 3 eV": 8.5e-15, "kT = 5 eV": 3.3e-14, "kT = 10 eV": 1.2e-13}, "agreement": "Its first level, at 6.18 eV, is within 1% of ωB97M-V's vertical ionisation energy. Its peak is 9% above that on Hartree–Fock's levels, and its rate at kT = 3 eV is 1% above theirs."}, "in_ωB97M-V": {"dipole_moment_D": 6.3, "mean_polarisability_Å³": 11.7}, "atoms_in_ωB97X-D3(BJ)_Å": "B 0.000 0.000 0.000; H -0.954 -0.779 -0.098; C 2.464 -0.403 0.628; N 1.168 -1.094 0.433; C 1.288 -2.085 -0.659; C 0.747 -1.736 1.697; H 3.245 -1.128 0.915; H 2.338 0.360 1.406; H 2.731 0.106 -0.305; H 2.146 -2.753 -0.484; H 0.360 -2.665 -0.721; H 1.436 -1.541 -1.604; H 1.553 -2.373 2.095; H -0.154 -2.334 1.514; H 0.512 -0.945 2.425", "notes_on_the_results": {"doubts": ["The methods disagree on the spin of BH(NMe3): the triplet is lower in r²SCAN-D4, by up to 0.16 eV. The relaxed BH(NMe3) is taken as the singlet in every method."]}, "run_times": ["ωB97X-D3(BJ) relaxations of a neutral species, with its vibrations, and its single points in four functionals and with spin–orbit coupling, and its ions at that structure, its Hartree–Fock orbitals and its dipole in small fields, in PySCF (15 atoms): 926 s on 4 vCPUs (AMD EPYC).", "a repeat of a neutral's Hartree–Fock orbitals, in PySCF (15 atoms): 9 s on 16 vCPUs (AMD EPYC).", "ωB97X-D3(BJ) single points of a neutral and its cation, with the neutral's Hartree–Fock orbitals and G0W0 levels, in PySCF (15 atoms): 60 s on 4 vCPUs (AMD EPYC)."]}